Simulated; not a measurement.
{"formula": "CaLa6Sc", "space_group": "P4/mmm", "property": "magnetic ground state among collinear orders", "method": {"name": "r²SCAN", "program": "dft", "known_error": "On metals with no moment on V to Ni or in an f shell in our tests, it told rightly whether a magnet has a net moment or is an antiferromagnet in 4 of 7, gave moments to 7 of 18 that have no magnetic order, and made weak magnets' moments several times too large. Its competing phases and elements may have used any of our builds. Put on one zero, their energies agreed within 0.13 meV per atom in nine of ten, but about one magnetic run in fifty ended in another state."}, "notes": ["The moments are spins alone, and a site's is that within a sphere whose radius is about 0.4 of its atom's shortest bond.", "A label such as La1 counts that element's sites, in the structure's order.", "r²SCAN can give a metal moments that are too large, or that the real one lacks, and can choose the wrong order."], "caution": "Some of these results are doubtful; see the notes after them.", "values": {"magnetic_order": "antiferromagnetic", "kind_of_order_is_decided_in_this_method": true, "net_moment_μB_per_formula_unit": 0.0, "site_moments_μB": {"La1": [0.71, -0.71]}, "list_of_orders": [{"order": "the ground state's order (spins opposed in all of the La1–La1 pairs at 5.24 Å)", "energy_meV_per_magnetic_atom": -189}, {"order": "another order", "energy_meV_per_magnetic_atom": -74}, {"order": "spins opposed in all of the La1–La1 pairs at 5.24 Å, all of the La2–La2 pairs at 5.24 Å and none of the La1–La2 pairs at 5.29 Å", "energy_meV_per_magnetic_atom": -59}, {"order": "spins opposed in none of the La1–La1 pairs at 5.24 Å, none of the La2–La2 pairs at 5.24 Å and all of the La1–La2 pairs at 5.29 Å (0.2 μB on La and 0.3 μB on Sc)", "energy_meV_per_magnetic_atom": 0}]}, "structure": {"cell": {"a": 5.273, "c": 10.773}, "sites": [["Ca", "1a", 0, 0, 0], ["La", "1c", 0.5, 0.5, 0], ["La", "1d", 0.5, 0.5, 0.5], ["La", "4i", 0, 0.5, 0.2641], ["Sc", "1b", 0, 0, 0.5]], "relaxed_in": "r²SCAN", "starting_structure": "a calculated one from the Alexandria database"}, "ground_state": {"method": "r²SCAN", "program": "dft", "energy_above_hull_meV_per_atom": 35}, "notes_on_the_results": {"notes": ["By their coarse meshes of k-points, the list's energies can be several meV off.", "Spins are opposed in all of the La1–La1 pairs at 5.27 Å and in none at 7.46 Å. The spins form alternating (111) layers, 3.5 Å apart.", "This is the lowest state found from 12 collinear starts. The list's distances and energies, per magnetic atom, are from rougher runs with fewer k-points, on the structure relaxed from parallel spins. With the two compared states relaxed and with the full k-points, this state lies 221 meV per magnetic atom below the state that parallel spins led to. Some spins of a parallel start turned over by themselves, so there is no relaxed parallel state to compare with. The list leaves out the state without moments, which lies at +16.8. The atoms that count as magnetic here are 1/6 of the La."]}}